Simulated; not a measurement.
{"formula": "VCr4Ir5", "space_group": "P4/mmm", "property": "Bader charges", "method": {"name": "r²SCAN, with Bader's analysis of the density", "program": "our DFT code", "known_error": "In our tests on over 100 crystals, our DFT code's and VASP's mean charges of an element differed by 0.01 e in the median, and by about 0.3 e at most, in perchlorates, where our DFT code's match a calculation with all the electrons."}, "notes": ["Sites are numbered by element in the order of the structure's list, and are given only where an element's atoms differ by 0.05 e or more.", "A Bader charge is not an oxidation state: in a salt it's usually smaller, and in an alloy it also counts how the atoms share the space.", "Our own script averages the atoms' charges, and gives any maximum of the density on a bond between two like atoms of a non-metal or metalloid to those atoms.", "Electrons between the atoms, as in an electride, count as an atom's unless the density has a maximum there.", "The values leave out spin–orbit coupling.", "The remaining notes are on the crystal's structure and ground state.", "r²SCAN puts the magnetic metals Cr, Fe and Co too low in energy beside many of their compounds, so one that has been made can seem unstable, most of all where that element is among its competing phases.", "r²SCAN can give a metal moments that are too large, or that the real one lacks, and can choose the wrong order.", "r²SCAN's large moments on Cr made several metals' volumes over 5% too large in our tests."], "caution": "The crystal's structure or ground state is in some doubt; see the notes after the results.", "values": {"mean_charges_e": {"V": 1.19, "Cr": 0.95, "Ir": -1.0}, "charges_of_unlike_sites_e": {"Ir1": -0.95, "Ir2": -1.06, "Ir3": -0.95}, "mean_basin_volumes_Å3": {"V": 8.9, "Cr": 9.6, "Ir": 17.8}}, "structure": {"cell": {"a": 2.72, "c": 18.427}, "sites": [["V", "1a", 0, 0, 0], ["Cr", "2g", 0, 0, 0.1996], ["Cr", "2g", 0, 0, 0.3999], ["Ir", "1d", 0.5, 0.5, 0.5], ["Ir", "2h", 0.5, 0.5, 0.0976], ["Ir", "2h", 0.5, 0.5, 0.2996]], "relaxed_in": "r²SCAN", "starting_structure": "a calculated one from the Alexandria database"}, "ground_state": {"method": "r²SCAN", "program": "our DFT code", "energy_above_hull_meV_per_atom": 20, "magnetic_order": "antiferromagnetic", "kind_of_order_is_decided_in_this_method": false}, "notes_on_the_results": {"notes": ["The remaining notes are on the crystal's structure and ground state.", "The magnetic order is undecided, since the lowest states are too close to rank with confidence."]}, "run_times": {"this_property": ["Our DFT code, r²SCAN single point with Bader charges (20 atoms, 324 k-points, spin-polarised): 30 s on 16 vCPUs (AMD EPYC)."]}}